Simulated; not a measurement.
{"formula": "CmAt3", "space_group": "R-3", "property": "electric field gradients and quadrupole couplings", "method": {"name": "r²SCAN+rVV10", "program": "dft", "known_error": "In our tests on 74 crystals, none a known magnet or with a U, 83 quadrupole couplings lay typically 10% from the measured ones, but small ones can be far off, and in four salts with nearly degenerate d orbitals Fe's Mössbauer splittings were mostly 1.6 to 3 times too large."}, "notes": ["The gradients are for atoms at rest. Vzz is the tensor's principal value of largest size.", "Spin–orbit coupling is left out, which can move the gradients at and beside Cm and At. In our tests it moved some heavy elements' by next to nothing, and Bi's in Bi₂Se₃ by over half.", "We haven't compared a gradient at At with measurement, so the known error doesn't cover it.", "The gradients are those of the magnetic state, whose order, uneven filling of the orbitals or slight distortion can give a site a gradient or an asymmetry that the structure's symmetry forbids. Where it makes a site's atoms differ, the largest is given.", "The remaining notes are on the crystal's structure and ground state.", "Nearly all the compounds of At and Cm from which the hull is built are copies of like elements' compounds, so a missing competing phase is likelier than usual.", "Spin–orbit coupling, left out unless a result names it, is strong in At. In our r²SCAN tests it raised four astatides' formation energies by 0.2 eV per At atom, lowered KAtF₄'s by as much, and narrowed the astatides' gaps by up to 0.9 eV.", "The gap in r²SCAN+rVV10 is typically 20 to 30% too narrow, by our tests.", "With spin–orbit coupling a gap in r²SCAN+rVV10 is usually too narrow, so it needn't be nearer the real one than the gap without.", "r²SCAN+rVV10 can choose the wrong magnetic order, or give one to a crystal that really has none."], "values": {"sites": {"Cm": {"Vzz_1e21_V_per_m2": null}, "At": {"Vzz_1e21_V_per_m2": -32.3, "asymmetry": 0.2, "Vzz_axis": "at 89° to its shortest bond (to Cm)"}}}, "structure": {"cell": {"a": 7.752, "c": 21.478}, "sites": [["Cm", "6c", 0, 0, 0.1663], ["At", "18f", 0.001, 0.3366, 0.4136]], "relaxed_in": "r²SCAN+rVV10", "starting_structure": "a guess, made by putting other elements into another crystal's structure, with its cell estimated from like compounds, by learned potentials and a fit to DFT's volumes"}, "ground_state": {"method": "r²SCAN+rVV10", "program": "dft", "energy_above_hull_meV_per_atom": 6, "magnetic_order": "antiferromagnetic"}, "notes_on_the_results": {"notes": ["In 10²¹ V/m², Vzz comes out as −1.28 (asymmetry 0.00) at Cm. That isn't given as a value, since the f shell may be partly filled, and this calculation can't be relied on for which of its orbitals are filled.", "By Löwdin's projections, At's p orbital along the axis of Vzz holds 1.82 electrons, and the two across it 1.70 each on average. These counts move charge from anions to cations, so they compare only between sites with like neighbours, and to about 0.03 electron. In our tests an imbalance of under 0.2 electron followed the gradient poorly.", "The remaining notes are on the crystal's structure and ground state.", "The crystal lies 6 meV per atom above another structure of this formula, one built by analogy with a form of CeI₃, in space group Cmcm."]}, "run_times": {"this_property": ["r²SCAN+rVV10 single point with electric field gradients (8 atoms, 100 k-points, spin-polarised): 51 s on 16 vCPUs (Intel Xeon).", "r²SCAN+rVV10 single point (8 atoms, 100 k-points, spin-polarised): 58 s on 16 vCPUs (Intel Xeon).", "Together these used 29 vCPU-minutes."]}}